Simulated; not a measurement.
{"formula": "CdZnTe2", "space_group": "Cm", "property": "infrared spectrum", "method": {"name": "r²SCAN+rVV10, from the harmonic vibrations at Γ and the Born charges, with the response to a field in r²SCAN", "program": "dft", "known_error": "In our tests of r²SCAN on 200 measured infrared and Raman lines of 41 crystals, half of the frequencies were within 1.6% and nine in ten within 7%, soft ones worst, but no intensity was compared with a measurement."}, "notes": ["By symmetry, the optical modes are 14A′ + 7A″, seen in both Raman and infrared spectra.", "Only a few kinds of bond are examined in naming a mode's motion, so it may also stretch others.", "The lines are at their harmonic, transverse frequencies. Stability away from Γ wasn't calculated. Intensities are areas, averaged over directions and for a mole of the formula as it's written. A relative one has the largest as 100. Brackets give the direction of the field that is absorbed. Only the main shares of the kinetic energy are given.", "The values leave out spin–orbit coupling.", "The remaining notes are on the crystal's structure and ground state.", "The gap in r²SCAN+rVV10 is typically 20 to 30% too narrow, by our tests.", "With spin–orbit coupling a gap in r²SCAN+rVV10 is usually too narrow, so it needn't be nearer the real one than the gap without."], "caution": "Some of these results are doubtful; see the notes after them.", "values": {"infrared_active_lines": 21, "strongest_line_cm-1": 178, "its_intensity_km_per_mol": 67.6, "total_intensity_km_per_mol": 504, "highest_polar_longitudinal_frequency_cm-1": 193, "lines": [{"frequency_cm-1": 27, "symmetry": "A″ (∥ b)", "relative_intensity": 0, "raman_active": true, "kinetic_energy": "Cd 51%, Te 47%"}, {"frequency_cm-1": 32, "symmetry": "A′ (⊥ b)", "relative_intensity": 0, "raman_active": true, "kinetic_energy": "Te 51%, Cd 38%"}, {"frequency_cm-1": 41, "symmetry": "A″ (∥ b)", "relative_intensity": 0, "raman_active": true, "kinetic_energy": "Te 50%, Cd 28%, Zn 22%"}, {"frequency_cm-1": 42, "symmetry": "A′ (⊥ b)", "relative_intensity": 0, "raman_active": true, "kinetic_energy": "Te 47%, Cd 32%, Zn 21%"}, {"frequency_cm-1": 43, "symmetry": "A′ (⊥ b)", "relative_intensity": 0, "raman_active": true, "kinetic_energy": "Te 49%, Cd 27%, Zn 24%"}, {"frequency_cm-1": 46, "symmetry": "A″ (∥ b)", "relative_intensity": 0, "raman_active": true, "kinetic_energy": "Te 57%, Zn 39%"}, {"frequency_cm-1": 120, "symmetry": "A′ (⊥ b)", "relative_intensity": 0, "raman_active": true, "kinetic_energy": "Te 55%, Cd 35%"}, {"frequency_cm-1": 126, "symmetry": "A′ (⊥ b)", "relative_intensity": 10, "raman_active": true, "kinetic_energy": "Te 62%, Cd 27%"}, {"frequency_cm-1": 128, "symmetry": "A′ (⊥ b)", "relative_intensity": 2, "raman_active": true, "kinetic_energy": "Te 73%"}, {"frequency_cm-1": 145, "symmetry": "A′ (⊥ b)", "relative_intensity": 49, "raman_active": true, "kinetic_energy": "Te 58%, Cd 42%", "motion": "stretches Cd–Te"}, {"frequency_cm-1": 147, "symmetry": "A″ (∥ b)", "relative_intensity": 36, "raman_active": true, "kinetic_energy": "Te 55%, Cd 44%", "motion": "stretches Cd–Te"}, {"frequency_cm-1": 150, "symmetry": "A′ (⊥ b)", "relative_intensity": 88, "raman_active": true, "kinetic_energy": "Te 57%, Cd 41%", "motion": "stretches Cd–Te"}, {"frequency_cm-1": 152, "symmetry": "A″ (∥ b)", "relative_intensity": 53, "raman_active": true, "kinetic_energy": "Te 53%, Cd 47%", "motion": "stretches Cd–Te"}, {"frequency_cm-1": 153, "symmetry": "A′ (⊥ b)", "relative_intensity": 59, "raman_active": true, "kinetic_energy": "Te 52%, Cd 46%", "motion": "stretches Cd–Te"}, {"frequency_cm-1": 157, "symmetry": "A′ (⊥ b)", "relative_intensity": 28, "raman_active": true, "kinetic_energy": "Te 52%, Cd 42%", "motion": "stretches Cd–Te"}, {"frequency_cm-1": 159, "symmetry": "A″ (∥ b)", "relative_intensity": 57, "raman_active": true, "kinetic_energy": "Zn 58%, Te 41%", "motion": "stretches Zn–Te"}, {"frequency_cm-1": 166, "symmetry": "A′ (⊥ b)", "relative_intensity": 62, "raman_active": true, "kinetic_energy": "Zn 59%, Te 37%", "motion": "stretches Zn–Te"}, {"frequency_cm-1": 169, "symmetry": "A′ (⊥ b)", "relative_intensity": 33, "raman_active": true, "kinetic_energy": "Zn 66%, Te 33%", "motion": "stretches Zn–Te"}, {"frequency_cm-1": 170, "symmetry": "A′ (⊥ b)", "relative_intensity": 73, "raman_active": true, "kinetic_energy": "Zn 70%, Te 28%", "motion": "stretches Zn–Te"}, {"frequency_cm-1": 170, "symmetry": "A″ (∥ b)", "relative_intensity": 97, "raman_active": true, "kinetic_energy": "Zn 62%, Te 38%", "motion": "stretches Zn–Te"}, {"frequency_cm-1": 178, "symmetry": "A′ (⊥ b)", "relative_intensity": 100, "raman_active": true, "kinetic_energy": "Zn 72%, Te 28%", "motion": "stretches Zn–Te"}]}, "structure": {"cell": {"a": 16.469, "b": 4.433, "c": 7.714, "beta": 117.39}, "sites": [["Cd", "2a", 0, 0, 0], ["Cd", "2a", 0.2414, 0, 0.9093], ["Zn", "2a", 0.4921, 0, 0.4873], ["Zn", "2a", 0.7496, 0, 0.4172], ["Te", "2a", 0.0501, 0, 0.6985], ["Te", "2a", 0.3097, 0, 0.3185], ["Te", "2a", 0.5676, 0, 0.248], ["Te", "2a", 0.8088, 0, 0.7966]], "relaxed_in": "r²SCAN+rVV10", "starting_structure": "a calculated one from the Alexandria database"}, "ground_state": {"method": "r²SCAN+rVV10", "program": "dft", "energy_above_hull_meV_per_atom": 19, "magnetic_order": "none"}, "notes_on_the_results": {"notes": ["The second strongest line, at 170 cm⁻¹, is 97% as strong as the strongest, so a small error could make them change places.", "The Born charges, as means over directions and each element's atoms, are 2.12 for Cd, 2.04 for Zn and −2.08 for Te.", "The remaining notes are on the crystal's structure and ground state.", "Another structure of this formula, one from the Materials Project in space group I-42d, lies 15 meV per atom below the crystal."]}, "run_times": {"this_property": ["r²SCAN+rVV10 finite-difference Γ-point phonons with their ground state (8 atoms, 96 k-points): 2.4 min on 16 vCPUs (AMD EPYC).", "r²SCAN DFPT permittivity and Born charges with their ground state (8 atoms, 96 k-points, 450-point k-mesh for the density and further k-points of its own for the field's response): 2.1 min on 16 vCPUs (AMD EPYC).", "Together these used 73 vCPU-minutes."]}}